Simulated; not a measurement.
{"formula": "ScCrRh4Al2", "space_group": "P4/mmm", "property": "relaxed structure and formation energy", "method": {"name": "r²SCAN", "program": "dft", "known_error": "On magnetic metals in our tests, it missed measured formation enthalpies by 0.08 eV per atom and volumes by 2% on average. Its competing phases and elements may have used any of our builds. Put on one zero, their energies agreed within 0.13 meV per atom in nine of ten, but about one magnetic run in fifty ended in another state."}, "notes": ["A learned potential took the relaxation's first steps, and DFT finished it. No distortion of lower symmetry was looked for, except any that an order of spins or orbitals brings, so the crystal may be unstable against one.", "The hull is built from a list of measured and predicted phases of these elements, in the same method. Most of those were relaxed by a learned potential and then loosely by DFT, which in a few left the potential's cell as it was.", "In our tests the cohesive energies of 22 transition metals missed by 0.4 eV per atom on average, and a compound carries its elements' errors in proportion.", "The states at the Fermi level are averaged over about 0.1 eV.", "A label such as Al1 counts that element's sites, in the structure's order.", "Our list of phases has no other structure of this formula, so none was compared.", "r²SCAN puts the magnetic metals Cr, Fe and Co too low in energy beside many of their compounds, so one that has been made can seem unstable, most of all where that element is among its competing phases. In our tests, the formation energies of CoSb, Co₂P, Zr₂Co, HfCo₂, FeGe, FeSi and Cr₃Si lay about 0.1 to 0.2 eV per atom above measured ones, but those of Pt's alloys with Cr or Fe (CrPt₃, FePt, FePt₃ and Fe₃Pt) lay about as far below.", "r²SCAN can give a metal moments that are too large, or that the real one lacks, and can choose the wrong order."], "structure": {"cell": {"a": 4.315, "c": 6.08}, "sites": [["Sc", "1a", 0, 0, 0], ["Cr", "1d", 0.5, 0.5, 0.5], ["Rh", "4i", 0, 0.5, 0.2588], ["Al", "1b", 0, 0, 0.5], ["Al", "1c", 0.5, 0.5, 0]], "relaxed_in": "r²SCAN", "before_relaxation": {"source": "a calculated one from the Open Quantum Materials Database", "space_group": "P4/mmm", "cell": {"a": 4.351, "c": 6.094}, "sites": [["Sc", "1a", 0, 0, 0], ["Cr", "1d", 0.5, 0.5, 0.5], ["Rh", "4i", 0, 0.5, 0.2601], ["Al", "1b", 0, 0, 0.5], ["Al", "1c", 0.5, 0.5, 0]]}}, "values": {"formation_energy_eV_per_atom": -0.912, "energy_above_hull_meV_per_atom": 0, "cohesive_energy_eV_per_atom": 5.47, "band_gap_eV": 0.0, "states_at_fermi_level_per_eV_per_atom": 0.48, "unenhanced_sommerfeld_coefficient_mJ_per_K2_per_mol_of_atoms": 1.13, "density_g_per_cm3": 8.25, "volume_Å3_per_atom": 14.15, "magnetic_order": "antiferromagnetic", "kind_of_order_is_decided_in_this_method": true, "net_moment_μB_per_formula_unit": 0.0, "dimensions_of_bonding": 3, "is_polar": false, "nearest_neighbours_Å": {"Cr–Rh": 2.61, "Rh–Al": 2.61, "Sc–Rh": 2.67}, "neighbours": {"Sc": "8 Rh at 2.67 Å and 6 Al (2 at 3.04 and 4 at 3.05 Å)", "Cr": "8 Rh at 2.61 Å and 6 Al (2 at 3.04 and 4 at 3.05 Å)", "Rh": "2 Cr at 2.61 Å, 4 Al (2 at 2.61 and 2 at 2.67 Å), 2 Sc at 2.67 Å and 5 Rh (1 at 2.93 and 4 at 3.05 Å)", "Al1": "8 Rh at 2.61 Å, 2 Sc at 3.04 Å and 4 Cr at 3.05 Å", "Al2": "8 Rh at 2.67 Å, 2 Cr at 3.04 Å and 4 Sc at 3.05 Å"}, "lowest_mixture_of_other_formulas": [{"formula": "ScRh2Al", "space_group": "Fm-3m", "share_of_atoms": 0.5, "formation_energy_eV_per_atom": -1.161, "structure_is_from": "the Materials Project"}, {"formula": "CrRh6Al5", "space_group": "Immm", "share_of_atoms": 0.3, "formation_energy_eV_per_atom": -1.003, "structure_is_by_analogy": true}, {"formula": "CrRh", "space_group": "P4/mmm", "share_of_atoms": 0.2, "formation_energy_eV_per_atom": -0.15, "structure_is_by_analogy": true}], "energy_above_that_mixture_meV_per_atom": -1}, "notes_on_the_results": {"notes": ["The formation energy is relative to hcp Sc (ferromagnetic in r²SCAN, unlike the real metal; the moments lower that metal by about 40 meV per Sc atom), antiferromagnetic bcc Cr, fcc Rh and fcc Al."]}, "run_times": {"relaxation_and_ground_state": ["The learned potential PET-OMat, first guess at the structure, which DFT may not use (8 atoms): 9 s on 4 vCPUs (AMD EPYC).", "r²SCAN single point, 10 runs: from 6 s (8 atoms, 96 k-points, spin-polarised) to 23 s (16 atoms, 196 k-points, spin-polarised, light settings) on 4 vCPUs (AMD EPYC), summing to 2.5 min.", "r²SCAN single point, 3 runs (16 atoms, spin-polarised): from 13 s (250 k-points, light settings) to 21 s (384 k-points) on 16 vCPUs (AMD EPYC), summing to 48 s.", "r²SCAN relaxation, 3 runs (spin-polarised): from 10 s (8 atoms, 360 k-points, 5 steps) to 23 s (16 atoms, 180 k-points, 5 steps) on 16 vCPUs (AMD EPYC), summing to 50 s.", "r²SCAN single point with band energies (16 atoms, 384 k-points, bands at 168 k-points, spin-polarised): 41 s on 16 vCPUs (AMD EPYC).", "Together these used 48 vCPU-minutes."]}}